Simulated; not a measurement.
{"formula": "ErRh3B2", "space_group": "P6/mmm", "property": "electric field gradients and quadrupole couplings", "method": {"name": "r²SCAN", "program": "our DFT code", "known_error": "In our tests on 74 crystals, 83 quadrupole couplings of various elements lay typically 10% from the measured ones, and within 25% four times in five, though small ones can be far off."}, "notes": ["The gradients are for atoms at rest. Vzz is the tensor's principal value of largest size. A coupling is the size of eQVzz/h, for the isotope's tabulated quadrupole moment Q (Stone, IAEA, INDC(NDS)-0833, 2021).", "In our tests on five metals of lanthanides with 4f in the core, each relaxed in both codes, our DFT code's and VASP's gradients at atoms other than the lanthanide and Pt differed by up to a quarter, and small ones and their asymmetries by more.", "Any hyperfine field from the 4f moments of Er is left out.", "The remaining notes are on the crystal's structure and ground state.", "Er is calculated as trivalent, with its 4f electrons held in the core, so their moment and levels are left out. Its PAW file is pslibrary's, regenerated with an added f projector that was set by agreement with VASP."], "caution": "Some of these results are doubtful; see the notes after them.", "structure": {"cell": {"a": 5.364, "c": 3.114}, "sites": [["Er", "1a", 0, 0, 0], ["Rh", "3g", 0.5, 0, 0.5], ["B", "2c", "1/3", "2/3", 0]], "relaxed_in": "r²SCAN", "starting_structure": "a measured one from the Crystallography Open Database"}, "values": {"sites": {"Er": {"Vzz_1e21_V_per_m2": null}, "Rh": {"Vzz_1e21_V_per_m2": 7.1, "asymmetry": 0.78}, "B": {"Vzz_1e21_V_per_m2": -0.47, "asymmetry": 0.0, "Vzz_axis": "along c", "isotope": "11B", "quadrupole_coupling_size_MHz": 0.461, "highest_NQR_line_MHz": 0.231}}}, "ground_state": {"method": "r²SCAN", "program": "our DFT code", "energy_above_hull_meV_per_atom": 0, "magnetic_order_without_4f_moments": "none"}, "notes_on_the_results": {"notes": ["In 10²¹ V/m², Vzz comes out as +17.3 (asymmetry 0.00) at Er. That isn't given as a value, since the 4f electrons are frozen as a round shell, which leaves out their own gradient.", "By Löwdin's projections, B's p orbital along the axis of Vzz holds 0.87 electrons, and the two across it 0.83 each on average. These counts move charge from anions to cations, so they compare only between sites with like neighbours, and to about 0.03 electron. In our tests an imbalance of under 0.2 electron followed the gradient poorly.", "At Rh, a coarser mesh of k-points may change the gradient by up to a quarter, or by 0.04 × 10²¹ V/m² where it is small.", "The remaining notes are on the crystal's structure and ground state.", "The crystal's relaxation began in space group Cmmm with 6 atoms in the primitive cell, and ended within 0.03 Å of the higher symmetry of space group P6/mmm."]}, "run_times": {"this_property": ["Our DFT code, r²SCAN single point with electric field gradients (6 atoms, 4,860 k-points): 15 s on 16 vCPUs (AMD EPYC).", "Our DFT code, r²SCAN single point with electric field gradients (6 atoms, 2,400 k-points): 24 s on 4 vCPUs (AMD EPYC).", "Our DFT code, r²SCAN single point (6 atoms, 1,152 k-points): 21 s on 4 vCPUs (AMD EPYC).", "Together these used 7.0 vCPU-minutes."]}}